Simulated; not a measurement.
{"formula": "La3AlCrS7", "space_group": "P2_1", "property": "dielectric response", "method": {"name": "r²SCAN finite displacements for the vibrations and the Born charges, by forces and Berry phases, and PBEsol+U (U = 2.8 eV on Cr) perturbation theory for the electronic permittivity, at 0 K, in its magnetic order", "program": "dft", "known_error": "In our tests on magnetic insulators, nearly all with a U, PBEsol's electronic permittivity on its own structures was typically 17% above the measured one (17 crystals, whose mean errors ran from 5 to 40%), and in CrN, where it stood in as it does here, both permittivities were about 35% above those of one measured film."}, "notes": ["The indices and the reflectance, at normal incidence, hold well below the gap and above the vibrations, and the polarisability is by Clausius and Mossotti's relation. A single permittivity is a mean over directions, and the single index and the reflectance follow from the mean electronic permittivity. The principal indices are listed lowest first, and the birefringence is their spread.", "Tensors have x along a and y in the plane of a and b, and a Born tensor is that of the atom at its site's listed position, with a row for each direction of the field. An element's sites are numbered in the structure's order.", "The listed frequencies are harmonic, at Γ and transverse, with each degenerate set given once. Stability away from Γ wasn't calculated.", "The static permittivity is for a cell that keeps its shape, so it leaves out any part from a piezoelectric strain.", "The remaining notes are on the crystal's structure and ground state.", "r²SCAN can choose the wrong magnetic order, or give one to a crystal that really has none."], "caution": "Some of these results are doubtful; see the notes after them.", "structure": {"cell": {"a": 10.283, "b": 6.082, "c": 17.649, "beta": 90.1}, "sites": [["La", "2a", 0.0046, 0, 0.131], ["La", "2a", 0.0548, 0.4975, 0.3178], ["La", "2a", 0.2017, 0.4884, 0.5634], ["La", "2a", 0.3012, 0.9906, 0.9368], ["La", "2a", 0.4429, 0.9922, 0.1811], ["La", "2a", 0.4902, 0.4922, 0.3674], ["Al", "2a", 0.2483, 0.9126, 0.4178], ["Al", "2a", 0.2502, 0.4144, 0.0836], ["Cr", "2a", 0.2493, 0.2779, 0.7512], ["Cr", "2a", 0.2503, 0.7775, 0.7497], ["S", "2a", 0.0598, 0.4958, 0.7077], ["S", "2a", 0.0611, 0.7654, 0.4606], ["S", "2a", 0.0922, 0.9951, 0.8248], ["S", "2a", 0.0972, 0.2673, 0.0074], ["S", "2a", 0.218, 0.2694, 0.1996], ["S", "2a", 0.2233, 0.0322, 0.6392], ["S", "2a", 0.2473, 0.2773, 0.4169], ["S", "2a", 0.2471, 0.7785, 0.0834], ["S", "2a", 0.2801, 0.5316, 0.8617], ["S", "2a", 0.2818, 0.7684, 0.3022], ["S", "2a", 0.4057, 0.7684, 0.4911], ["S", "2a", 0.4098, 0.5579, 0.6786], ["S", "2a", 0.4379, 0.0584, 0.7941], ["S", "2a", 0.4391, 0.2697, 0.0425]], "relaxed_in": "r²SCAN", "starting_structure": "a calculated one from the Materials Project"}, "values": {"static_permittivity": 19.5, "electronic_permittivity": 7.43, "ionic_permittivity": 12.1, "refractive_index": 2.73, "principal_refractive_indices": [2.716, 2.721, 2.739], "birefringence": 0.022, "reflectance_below_the_gap": 0.214, "electronic_polarisability_Å3_per_formula_unit": 44.9, "static_permittivity_tensor": [[17.3, 0, 0], [0, 24.8, 0], [0, 0, 16.5]], "electronic_permittivity_tensor": [[7.4, 0, 0], [0, 7.5, 0], [0, 0, 7.38]], "born_charges_e": [{"site": "La1", "mean": 4.24, "tensor": [[4.69, 0.49, -0.93], [0.22, 3.69, 0.18], [-0.92, 0.14, 4.34]]}, {"site": "La2", "mean": 4.26, "tensor": [[5.16, 0.16, 0.72], [-0.14, 3.73, 0.41], [0.6, 0.52, 3.9]]}, {"site": "La3", "mean": 4.32, "tensor": [[3.65, 0.38, 0.24], [0.39, 3.76, -0.28], [0.17, -0.65, 5.53]]}, {"site": "La4", "mean": 4.26, "tensor": [[3.65, -0.28, 0.31], [-0.29, 3.68, 0.23], [0.23, 0.55, 5.45]]}, {"site": "La5", "mean": 4.22, "tensor": [[5.16, -0.42, 0.76], [-0.15, 3.73, -0.44], [0.67, -0.54, 3.78]]}, {"site": "La6", "mean": 4.25, "tensor": [[4.8, -0.8, -0.86], [-0.5, 3.75, -0.22], [-0.93, 0.06, 4.2]]}, {"site": "Al1", "mean": 2.58, "tensor": [[2.37, 0, -0.08], [-0.02, 3.0, -0.02], [0.11, -0.02, 2.37]]}, {"site": "Al2", "mean": 2.59, "tensor": [[2.41, 0.01, -0.12], [-0.04, 2.98, -0.01], [0.09, 0.01, 2.39]]}, {"site": "Cr1", "mean": 1.58, "tensor": [[1.33, 0.08, 0.04], [0, 2.3, -0.06], [0, -0.03, 1.12]]}, {"site": "Cr2", "mean": 1.56, "tensor": [[1.28, 0.09, -0.04], [0, 2.28, 0.1], [-0.08, -0.01, 1.14]]}, {"site": "S1", "mean": -2.46, "tensor": [[-2.1, -0.04, 0.25], [0.2, -2.64, 0.23], [0.21, -0.02, -2.65]]}, {"site": "S2", "mean": -2.42, "tensor": [[-2.71, 0.23, -0.32], [0.36, -1.92, 0.2], [-0.41, 0.25, -2.62]]}, {"site": "S3", "mean": -2.45, "tensor": [[-2.33, -0.04, -0.39], [0.2, -2.66, -0.17], [-0.34, -0.05, -2.37]]}, {"site": "S4", "mean": -2.43, "tensor": [[-2.28, -0.05, 0.14], [0.07, -1.95, 0.37], [0.06, 0.37, -3.06]]}, {"site": "S5", "mean": -2.44, "tensor": [[-2.96, 0.33, 0.3], [0.42, -1.96, -0.21], [0.19, -0.12, -2.39]]}, {"site": "S6", "mean": -2.31, "tensor": [[-2.43, -0.13, 0.07], [-0.17, -2.54, 0.26], [0.16, 0.25, -1.95]]}, {"site": "S7", "mean": -2.43, "tensor": [[-2.27, 0, 0], [0.07, -2.67, 0.04], [0.03, 0.01, -2.34]]}, {"site": "S8", "mean": -2.44, "tensor": [[-2.31, 0.01, 0], [0.09, -2.68, 0.02], [0.04, 0, -2.33]]}, {"site": "S9", "mean": -2.3, "tensor": [[-2.44, -0.07, 0.03], [-0.14, -2.54, -0.24], [0.12, -0.15, -1.9]]}, {"site": "S10", "mean": -2.42, "tensor": [[-2.97, -0.34, 0.28], [-0.2, -1.95, 0.23], [0.23, 0.09, -2.35]]}, {"site": "S11", "mean": -2.42, "tensor": [[-2.33, 0.07, 0.14], [-0.02, -1.99, -0.4], [0.04, -0.34, -2.95]]}, {"site": "S12", "mean": -2.46, "tensor": [[-2.39, -0.31, -0.34], [-0.24, -2.68, -0.03], [-0.15, 0.17, -2.31]]}, {"site": "S13", "mean": -2.46, "tensor": [[-2.21, -0.3, 0.13], [-0.23, -2.7, -0.06], [0.27, 0.06, -2.47]]}, {"site": "S14", "mean": -2.44, "tensor": [[-2.78, -0.27, -0.34], [-0.32, -2.0, -0.13], [-0.39, -0.23, -2.53]]}], "infrared_active_frequencies_cm-1": [41, 44, 48, 49, 50, 61, 64, 68, 69, 72, 73, 73, 74, 76, 77, 80, 80, 84, 84, 84, 88, 89, 91, 92, 95, 97, 99, 105, 106, 107, 109, 111, 113, 114, 121, 124, 126, 127, 129, 133, 134, 136, 138, 144, 145, 147, 149, 150, 150, 151, 152, 154, 154, 157, 164, 164, 166, 168, 169, 171, 177, 179, 181, 183, 184, 189, 189, 190, 192, 193, 194, 194, 197, 197, 198, 198, 199, 201, 202, 211, 212, 213, 214, 215, 216, 217, 218, 219, 220, 223, 224, 230, 232, 238, 242, 243, 245, 246, 249, 250, 254, 255, 256, 258, 259, 261, 261, 262, 264, 265, 268, 271, 272, 273, 275, 276, 277, 280, 284, 289, 296, 298, 299, 300, 301, 352, 353, 353, 354, 421, 423, 424, 434, 437, 440, 441, 446, 474, 476, 477, 479], "permittivity_that_each_adds": [0.0, 0.18, 0.0, 1.16, 0.57, 0.0, 0.21, 0.05, 0.23, 0.22, 0.01, 0.21, 0.15, 0.04, 0.03, 0.0, 0.0, 0.0, 0.01, 0.17, 0.0, 0.01, 0.01, 0.29, 0.02, 0.01, 0.06, 0.01, 0.01, 0.0, 0.0, 0.22, 0.0, 0.04, 0.5, 0.24, 0.23, 0.07, 0.01, 0.06, 0.02, 0.51, 0.05, 0.35, 0.0, 0.22, 1.1, 0.1, 0.2, 0.61, 0.32, 0.09, 0.02, 0.02, 0.0, 0.03, 0.0, 0.01, 0.0, 0.0, 0.02, 0.0, 0.0, 0.01, 0.0, 0.02, 0.2, 0.01, 0.0, 0.0, 0.01, 0.14, 0.04, 0.03, 0.01, 0.02, 0.01, 0.02, 0.12, 0.01, 0.07, 0.0, 0.0, 0.07, 0.09, 0.0, 0.05, 0.05, 0.0, 0.0, 0.0, 0.13, 0.08, 0.01, 0.7, 0.12, 0.02, 0.06, 0.04, 0.49, 0.0, 0.0, 0.02, 0.0, 0.0, 0.03, 0.0, 0.01, 0.06, 0.0, 0.02, 0.13, 0.0, 0.03, 0.01, 0.0, 0.0, 0.0, 0.0, 0.0, 0.0, 0.01, 0.0, 0.0, 0.0, 0.01, 0.0, 0.0, 0.0, 0.1, 0.06, 0.14, 0.0, 0.0, 0.0, 0.0, 0.0, 0.12, 0.02, 0.0, 0.0], "other_optical_frequencies_cm-1": [], "highest_polar_longitudinal_frequency_cm-1": 490}, "ground_state": {"method": "r²SCAN", "program": "dft", "energy_above_hull_meV_per_atom": 0, "magnetic_order": "ferrimagnetic", "kind_of_order_is_decided_in_this_method": false}, "notes_on_the_results": {"notes": ["Perturbation theory here doesn't take r²SCAN with spin, so the electronic permittivity is PBEsol+U's, on the same structure. HSE06 gave no electronic permittivity. One of its runs stopped before its end. So PBEsol stood in for HSE06, with a U of 2.8 eV on Cr. In our tests PBEsol+U's value was 8 to 34% above HSE06's in seven magnets, and 81% in one with a narrow gap, so it doesn't compare well with another crystal's in HSE06.", "Of the 12.1 that the ions add to the mean permittivity, 1.16 comes from the vibration at 49 cm⁻¹ (kinetic energy 69% La and 24% S) and 1.10 from that at 149 cm⁻¹ (42% La, 38% S and 14% Al). The lowest vibration that adds 0.1 or more is at 44 cm⁻¹ (67% La and 23% S), and adds 0.18. The polar vibrations' mean frequency, weighted by what each adds and taken over inverse squares, is 92 cm⁻¹.", "The lowest optical vibration's kinetic energy is 72% La and 23% S, and the highest one's 62% Al and 38% S.", "With so narrow a gap the electronic permittivity can be far off.", "Whether it has a gap depends on its magnetic state, since it is a metal in at least one other that was tried.", "For comparison, the crystal was relaxed again and calculated wholly in PBEsol, with a U of 2.8 eV on Cr. Its volume there is 4.0% smaller. That gives a mean electronic permittivity of 7.63 and a static one of 18.4, with the lowest vibration at 41 cm⁻¹. That relaxation, and any run in PBEsol with phonons or Berry phases, count in this record's times, but not in its values.", "The remaining notes are on the crystal's structure and ground state.", "The crystal's relaxation began in space group P6_3 with 24 atoms in the primitive cell, and didn't keep that symmetry.", "The magnetic order is undecided, since the states that were compared may fill their orbitals differently. Its opposed Cr moments are equal, as in an antiferromagnet, and it counts as ferrimagnetic only because no symmetry relates their sites.", "Against the structure on which the magnetic orders were first compared, the lowest one's relaxation shifts atoms by up to 0.22 Å.", "Without a U, the gap in r²SCAN of a compound with moments on an open d shell can be several times too narrow."]}, "run_times": {"this_property": ["r²SCAN finite-difference Γ-point phonons with their ground state (48 atoms, 40 k-points, spin-polarised): 6.8 h on 16 vCPUs (AMD EPYC).", "r²SCAN single point with Berry-phase polarisation, 145 runs (48 atoms, 72 k-points, spin-polarised): 14 to 30 min each on 16 vCPUs (AMD EPYC), summing to 54 h.", "HSE06 single point (48 atoms, 8 k-points, spin-polarised): 6.0 min on 16 vCPUs (AMD EPYC).", "HSE06 DFPT permittivity and Born charges with their ground state, unfinished (48 atoms, 8 k-points, spin-polarised): 10 h on 32 vCPUs (AMD EPYC).", "PBEsol+U single point, 4 runs (48 atoms, spin-polarised): from 31 s (12 k-points) to 1.7 min (40 k-points) on 16 vCPUs (AMD EPYC), summing to 4.4 min.", "PBEsol+U search for the lowest filling of the orbitals (48 atoms, 4 k-points, spin-polarised, light settings): 4.9 min on 4 vCPUs (AMD EPYC).", "PBEsol+U single point with band energies, 4 runs (48 atoms, 40 k-points, spin-polarised): from 3.1 min (bands at 36 k-points) to 4.0 min (bands at 47 k-points) on 16 vCPUs (AMD EPYC), summing to 14 min.", "PBEsol+U DFPT permittivity and Born charges with their ground state (48 atoms, 24 k-points, 192-point k-mesh for the field's response in a reduced basis, spin-polarised): 45 min on 32 vCPUs (Intel Xeon).", "PBEsol+U relaxation (48 atoms, 12 k-points, spin-polarised, 7 steps): 83 s on 16 vCPUs (AMD EPYC).", "PBEsol+U DFPT Γ-point phonons, permittivity and Born charges with their ground state (48 atoms, 24 k-points, 64-point k-mesh for the field's response in a reduced basis, spin-polarised): 5.1 h on 32 vCPUs (AMD EPYC).", "Together these used 1493 vCPU-hours."]}}